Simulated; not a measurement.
{"formula": "YInVCl6", "space_group": "P-31c", "property": "magnetocrystalline anisotropy and orbital moments", "method": {"name": "r²SCAN with spin–orbit coupling, in the projected form, by second variation", "program": "dft", "known_error": "On insulators with first-row d³ or high-spin d⁵ ions in our tests, it missed the measured anisotropy by up to 0.35 meV per magnetic atom. On eight of those in the DFT code, second variation missed by up to 0.13 meV, which was half of that crystal's measured value, and gave the wrong sign for one with a tiny anisotropy. r²SCAN has no unique form for spins that can tilt. On 60 random magnets with small cells, in the DFT code but with older PAW data and coarser k-meshes, the spin–orbit part in its multicollinear form, which we trust less, differed from the projected form's by a median of 21%, and had the other sign for 6. In the projected form, second variation came within 10% of self-consistent runs for 56 of the 58 of those that had both."}, "notes": ["These values belong to the calculated collinear order, which may well not be the real one, and another order would have others.", "Spin–orbit coupling is added to the collinear state by second variation. In r²SCAN the spin moments within atomic spheres are V ±2.48 μB. This calculation leaves out the U, so its moments and gap differ from the ground state's. Without spin–orbit coupling, and on a rough k-mesh, the gap is about 2.5 eV.", "The anisotropy is for 0 K, and includes the dipolar energy. We haven't tested the orbital moments against measurements.", "The remaining notes are on the crystal's structure and ground state.", "In our tests on five chlorides and bromides, the gap in r²SCAN with a U was up to 1.5 eV too narrow.", "r²SCAN+U+rVV10 can choose the wrong magnetic order, or give one to a crystal that really has none."], "caution": "Some of these results are doubtful; see the notes after them.", "values": {"anisotropy_constant_MJ_per_m3": -0.01, "anisotropy_energy_meV_per_magnetic_atom": -0.017, "easy_plane_at_right_angles_to": "c", "direction_is_clear_of_the_known_error": false, "orbital_moments_μB": {"spins along c": {"V": -0.024}, "spins along [1 −1 0]": {"V": -0.024}}}, "structure": {"cell": {"a": 6.641, "c": 13.663}, "sites": [["Y", "2c", "1/3", "2/3", 0.25], ["In", "2b", 0, 0, 0], ["V", "2d", "2/3", "1/3", 0.25], ["Cl", "12i", 0.0157, 0.3756, 0.6424]], "relaxed_in": "r²SCAN+U+rVV10 (U = 1 eV on V)", "starting_structure": "a calculated one from the Alexandria database"}, "ground_state": {"method": "r²SCAN+U+rVV10", "program": "dft", "energy_above_hull_meV_per_atom": 40, "magnetic_order": "antiferromagnetic", "kind_of_order_is_decided_in_this_method": false}, "notes_on_the_results": {"notes": ["In the calculated order, spins are parallel out to 6.64 Å, and opposed in all of the V–V pairs at 7.83 Å and in all at 10.27 Å. The real crystal's pattern can be another.", "The spins come out lying in the plane at right angles to c. Along c they cost 0.0168 meV per magnetic atom more, so K = −0.0103 MJ/m³. K is less than semilocal functionals usually miss by in an insulator, so which direction is easier isn't settled.", "In meV per magnetic atom, the energy along [1 −1 0] less that along c is made of −0.0038 from spin–orbit coupling in second variation and −0.0130 from the dipolar fields between the atoms (without a sample's shape). Half the change in each element's spin–orbit energy is Y −0.0014, In −0.0004, V −0.0034, Cl +0.0013. That splits what two elements cause together equally between them, and would add up to the first part if second order were exact.", "Orbital moments are means over a site's atoms, projected on orthogonalised (Löwdin) atomic orbitals, in second variation, and positive where parallel to the atom's spin.", "The dipolar part is summed over the spin density of the run without spin–orbit coupling. It leaves out each atom's field on itself, taking an atom to be all the points that lie nearest to it. With touching spheres as the atoms, it would be −0.0134 meV per magnetic atom, in place of −0.0130.", "In its projected form, r²SCAN sees the spin density only along the direction that is being tested, so a tilt of the spins away from that direction has no exchange field.", "The finest k-mesh has 256 points, with a smearing of 0.05 eV. The directions are compared by their free energies at that smearing. The PAW data and the cutoff, of 429 eV, are the defaults of the DFT code.", "The remaining notes are on the crystal's structure and ground state.", "The magnetic order is undecided, since the lowest states are too close to rank with confidence.", "The gap depends on the order: in r²SCAN+U+rVV10 and on the same k-points, another state, with a net moment of 3.0 μB per formula unit, has a gap that is 0.17 eV narrower."]}, "run_times": {"this_property": ["r²SCAN single point (18 atoms, 32 k-points, spin-polarised): 27 s on 4 vCPUs (Intel Xeon).", "NumPy and SciPy, dipolar sum over the spin density: 26 s on 4 vCPUs (Intel Xeon).", "r²SCAN single point with force-theorem magnetic anisotropy, continued from the converged state, 2 runs (18 atoms, 32 k-points, spin-polarised): 72 s and 3.1 min (256-point k-mesh for the non-self-consistent bands) on 4 vCPUs (Intel Xeon).", "Together these used 21 vCPU-minutes."]}}